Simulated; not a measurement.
{"title": "PH₂* + H* → PH* + H₂(g), at the two atoms of one dimer (Si–PH₂ and Si–H) on otherwise H-covered Si(001)-2×1", "sort": "elimination from an adsorbed fragment", "process": "epitaxy on Si from the vapour, or its doping, pretreatment or contamination", "equation": "PH₂* + H* → PH* + H₂(g)", "surface": "H-covered Si(001)-2×1: rows of dimers, eight to a cell. Each dangling bond bears H, except at the reacting site. The site is the two atoms of one dimer (Si and Si), of which the first bears PH₂ and the second H. In the equation, * marks a group on the surface.", "series": [{"series": "elimination from an adsorbed fragment, as the reaction changes (crystal: Si; face: (001)-2×1; cover of the other sites: H; site: the two atoms of one dimer)", "what_changes": "the reaction", "here": "PH₂* + H* → PH* + H₂(g), at the two atoms of one dimer (Si–PH₂ and Si–H)"}, {"series": "elimination from an adsorbed fragment, as the crystal changes (reaction: PH₂* + H* → PH* + H₂(g); face: (001)-2×1; cover of the other sites: H; site: the two atoms of one dimer)", "what_changes": "the crystal", "here": "Si, at the two atoms of one dimer (Si–PH₂ and Si–H)"}, {"series": "elimination from an adsorbed fragment, as the face changes (reaction: PH₂* + H* → PH* + H₂(g); crystal: Si; cover of the other sites: H)", "what_changes": "the face", "here": "(001)-2×1, at the two atoms of one dimer (Si–PH₂ and Si–H)"}, {"series": "elimination from an adsorbed fragment, as the site changes (reaction: PH₂* + H* → PH* + H₂(g); crystal: Si; face: (001)-2×1; cover of the other sites: H)", "what_changes": "the site", "here": "at the two atoms of one dimer (Si–PH₂ and Si–H)"}, {"series": "elimination from an adsorbed fragment, as the site's atoms change (reaction: PH₂* + H* → PH* + H₂(g); crystal: Si; face: (001)-2×1; cover of the other sites: H; site: the two atoms of one dimer)", "what_changes": "the site's atoms", "here": "at the two atoms of one dimer (Si–PH₂ and Si–H)"}], "method": {"slab": "The slab has 7 atomic layers, and was built at the bulk's r²SCAN+rVV10 lattice constants. Its lowest two layers are held, as is the underside's ending of H. The top's reconstruction and cover were chosen, and weren't tested against others. For this record DFT relaxed all but the 64 held atoms of the slab's 162 (Si₁₁₂PH₄₉), in a periodic cell of 15.37 by 15.37 Å at 90° (2.36 nm²) that is 25 Å high.", "dft": "Plane-wave PAW DFT in our DFT code, with a cutoff of 510 eV (around which the plane waves fade out), the single k-point (0.25, 0.25), Gaussian smearing of 0.02 eV and a dipole correction. Each gas is one molecule in a box, at the same cutoff. Structures were converged on r²SCAN+rVV10's own forces, to 0.03 eV/Å unless a doubt says otherwise, by our optimiser, in which a learned potential only chooses the next point. Each energy is then a single point with a search for lower electronic states, magnetic ones included. The values in HSE06-D3(BJ), rev-vdW-DF2 and RPBE are such single points on r²SCAN+rVV10's structures, and not those methods' own minima or saddles. RPBE has no dispersion term, so can put a state that dispersion binds, as it does a large adsorbed molecule, far too high.", "search": "Paths were searched with the potential PET-MAD (PET-MAD-S 1.6, learned from r²SCAN without spin), with D3(BJ) added. From 4 choices of reacting atoms it relaxed 96 poses with the bonds half made, tried to climb from 6 of them to saddles, and drove the bonds from 10 other starts, and found 10 paths, repeats included. The choices were of these sorts: the group's H leaves with the other site's H; the group's H leaves with the other site's H, and its P atom bonds to that site. 3 of the lowest paths were then tried in DFT. The record gives one that runs downhill from the gas if there is one, and otherwise the lowest, preferring those without side reactions. Each saddle has a negative curvature in DFT, and was followed down on both sides. A lower path, or another reaction altogether, may exist.", "clusters": "A value “on a cluster” is the slab's in HSE06-D3(BJ), plus the named method's less HSE06-D3(BJ)'s on H11PSi4, which is cut from each structure around the reacting atoms, with H on its 8 cut bonds. A gas is its own cluster. Those runs are our DFT code's, all-electron and scalar-relativistic, with the functionals in x2c-TZVPPall with added diffuse functions, and with no counterpoise correction. CCSD(T) is on restricted Hartree–Fock orbitals, with a frozen core and frozen natural orbitals, in x2c-TZVPPall, and MP2 adds the step to x2c-QZVPPall with diffuse functions, without extrapolating. Whatever the cluster leaves out, such as most of a molecule's binding by dispersion, stays the hybrid's. As a test of the cut, the change from r²SCAN+rVV10 to HSE06-D3(BJ) in the reaction energy differs by 0.01 eV between cluster and slab, or 1% of that value.", "zero_point_terms": "They are harmonic, from the vibrations of 8 atoms at and around the reacting bonds, with all the others held. Each is for r²SCAN+rVV10's own states, and needn't suit a method whose value is between others."}, "known_errors": ["This sort of step hasn't been checked against measurements. Where 17 of our saddles' energies from the gas were set against experiments, mostly for small molecules on silicon and metals, r²SCAN+rVV10 was off by 0.38 eV on average (70% of their mean size), and too low in 16. On the same structures the error was 0.30 eV (55%) in rev-vdW-DF2, 0.28 eV (51%) in RPBE.", "In 94 random steps of this kind, a second search with two to four times the tries found a path more than 0.1 eV lower, or one with no barrier, in 6, where barriers averaged 1.0 eV. Six slower ones hadn't ended, and neither search can find a mechanism that wasn't among its routes.", "On our structures, mostly of non-metals, VASP's single points repeated 133 of r²SCAN+rVV10's barriers to 0.008 eV on average (1% of their mean size), and 159 reaction energies to 0.012 eV (1%). A finer k-mesh moved such values by under 0.01 eV on average (under 1%), and by 0.17 eV at most.", "Energies are electronic ones, extrapolated to no smearing, with no zero-point, thermal or entropy terms and no spin–orbit coupling. They hold for this slab and coverage, and the slab's size wasn't varied for this case."], "doubts": ["Some of these results are doubtful; see the notes after them."], "reacting_bonds": {"site_and_mechanism": "the group's H leaves with the other site's H, and its P atom bonds to that site", "bonds_to_form": ["H161–H159", "P160–Si12"], "bonds_to_break": ["P160–H161", "Si12–H159"]}, "outcome": "One saddle was found on the path.", "values": [{"quantity": "barrier", "definition": "The energy of the saddle less that of the surface before the step.", "eV": {"r²SCAN+rVV10": 2.45, "CCSD(T) on a cluster": null, "HSE06-D3(BJ)": 2.5, "rev-vdW-DF2": 2.29, "RPBE": 2.31, "ωB97M-V on a cluster": null}, "agreement": "The slab's 3 methods with dispersion span 0.21 eV, or 9% of r²SCAN+rVV10's value.", "zero_point_term_to_add_eV": {"r²SCAN+rVV10": -0.13}}, {"quantity": "reverse barrier", "definition": "The energy of the saddle less that of the path's end.", "eV": {"r²SCAN+rVV10": 1.37, "CCSD(T) on a cluster": null, "HSE06-D3(BJ)": 1.37, "rev-vdW-DF2": 1.29, "RPBE": 1.27, "ωB97M-V on a cluster": null}, "agreement": "The slab's 3 methods with dispersion span 0.08 eV, or 6% of r²SCAN+rVV10's value.", "zero_point_term_to_add_eV": {"r²SCAN+rVV10": -0.03}}, {"quantity": "reaction energy", "definition": "The energy of the products apart less that of the surface before the step. It's negative where the step releases energy. The surface after was relaxed from this path's end, and may not be in its lowest form.", "eV": {"r²SCAN+rVV10": 1.14, "CCSD(T) on a cluster": 1.24, "HSE06-D3(BJ)": 1.22, "rev-vdW-DF2": 1.07, "RPBE": 0.99, "ωB97M-V on a cluster": 1.3}, "agreement": "The slab's 3 methods with dispersion agree on the sign, and span 0.15 eV, or 13% of r²SCAN+rVV10's value. RPBE, without dispersion, has the same sign as r²SCAN+rVV10.", "zero_point_term_to_add_eV": {"r²SCAN+rVV10": -0.15}}, {"quantity": "reaction energy before anything leaves", "definition": "The energy of the path's end less that of the surface before the step.", "eV": {"r²SCAN+rVV10": 1.08, "CCSD(T) on a cluster": 1.17, "HSE06-D3(BJ)": 1.13, "rev-vdW-DF2": 1.0, "RPBE": 1.03, "ωB97M-V on a cluster": 1.21}, "agreement": "The slab's 3 methods with dispersion agree on the sign, and span 0.13 eV, or 12% of r²SCAN+rVV10's value. RPBE, without dispersion, has the same sign as r²SCAN+rVV10.", "zero_point_term_to_add_eV": {"r²SCAN+rVV10": -0.1}}, {"quantity": "desorption energy of what leaves", "definition": "The energy of the products apart less that of the path's end. It includes the surface's relaxation afterwards, and no barrier to it was searched for.", "eV": {"r²SCAN+rVV10": 0.06, "CCSD(T) on a cluster": 0.07, "HSE06-D3(BJ)": 0.09, "rev-vdW-DF2": 0.07, "RPBE": -0.05, "ωB97M-V on a cluster": 0.08}, "agreement": "The slab's 3 methods with dispersion agree on the sign, and span 0.03 eV. RPBE, without dispersion, has the opposite sign to r²SCAN+rVV10.", "zero_point_term_to_add_eV": {"r²SCAN+rVV10": -0.05}}], "rate_constants": {"about": "log₁₀ of rates in s⁻¹ over one saddle at one site, by harmonic transition-state theory. Each takes its method's energies, and r²SCAN+rVV10's quantum vibrations of the atoms that the zero-point terms cover, with those under 50 cm⁻¹ raised to that. The spread is that of the methods with dispersion. It isn't the whole error, since tunnelling, other paths, anharmonic motion and the other atoms' entropy are left out. None is given where a barrier is too low for the theory, or from a molecule that the method binds by under 3kT. They haven't been checked against measurements, and aren't rates of growth or etching.", "tables": [{"of": "From the surface before the step over the saddle.", "rates": [{"celsius": 400, "log10_per_second": {"r²SCAN+rVV10": -3.6, "HSE06-D3(BJ)": -4.0, "rev-vdW-DF2": -2.4, "RPBE": -2.5}, "spread_in_decades": 1.6}, {"celsius": 600, "log10_per_second": {"r²SCAN+rVV10": 0.5, "HSE06-D3(BJ)": 0.2, "rev-vdW-DF2": 1.5, "RPBE": 1.4}, "spread_in_decades": 1.3}, {"celsius": 800, "log10_per_second": {"r²SCAN+rVV10": 3.2, "HSE06-D3(BJ)": 2.9, "rev-vdW-DF2": 3.9, "RPBE": 3.8}, "spread_in_decades": 1.0}, {"celsius": 1000, "log10_per_second": {"r²SCAN+rVV10": 5.0, "HSE06-D3(BJ)": 4.7, "rev-vdW-DF2": 5.6, "RPBE": 5.5}, "spread_in_decades": 0.9}]}]}, "notes": ["Where two minima follow each other on the path, the saddle between them wasn't located. They can differ in conformation or in bonding.", "CCSD(T) on a cluster gave no energy for the saddle. A closed shell or a doublet on the cluster can't stand for the slab's spin.", "ωB97M-V on a cluster gave no energy for the saddle. A closed shell or a doublet on the cluster can't stand for the slab's spin."], "states": {"about": "All of these are r²SCAN+rVV10's, unless a key names another method. An atom's number is its place in the cell, and a bonded neighbour is any atom within about 1.3 times the sum of the covalent radii, which at a saddle can be a mere contact. Energies count from the surface before the step, with any arriving gas far away. An imaginary wavenumber is from DFT's curvature along a direction that the optimiser's model gave, so its size is a lower limit. Stiff vibrations are the harmonic ones above 1300 cm⁻¹, of the atoms around the reacting bonds alone. Bader's charges are left out where their basins were doubtful, and on a slab with covalent bonds between like atoms, where their signs can mislead. Löwdin's are on another scale, and are too positive by the electrons that their orbitals miss, as their mean shows. Atoms' moments are Hirshfeld's. A slab's gap and edges are those of the whole thin slab at its k-points, surface states and underside included, so they aren't the material's own. Those points omit Γ, so they can overstate even the slab's gap, and serve only to compare states. Where a molecule has no bound empty level, its LUMO is a state of its box. The dipole is the whole cell's, and is positive where its positive end is on top.", "in_order": [{"state": "the surface before the step", "is": "a minimum", "energy_eV": 0.0, "lengths_Å": {"H161–H159": 3.56, "P160–Si12": 3.98, "P160–H161": 1.42, "Si12–H159": 1.49}, "stiff_vibrations_per_cm": [2153, 2369, 2379], "bonded_neighbours_Å": {"Si12": "H159 1.49, Si24 2.36, Si28 2.36, Si11 2.41", "H159": "Si12 1.49", "P160": "H162 1.42, H161 1.42, Si11 2.27", "H161": "P160 1.42"}, "loewdin_charges_e": {"Si12": 0.14, "H159": -0.05, "P160": -0.01, "H161": 0.04, "mean of all atoms": 0.04}, "gap_eV": {"r²SCAN+rVV10": 1.97, "HSE06-D3(BJ)": 2.42}, "band_edges_from_the_vacuum_eV": {"r²SCAN+rVV10": {"highest_filled": -5.35, "lowest_empty": -3.38}, "HSE06-D3(BJ)": {"highest_filled": -5.6, "lowest_empty": -3.18}}, "dipole_e_Å": 0.23}, {"state": "the path's start", "is": "a minimum", "energy_eV": 0.0, "lengths_Å": {"H161–H159": 3.46, "P160–Si12": 3.97, "P160–H161": 1.42, "Si12–H159": 1.49}}, {"state": "the saddle", "is": "a saddle", "energy_eV": 2.45, "lengths_Å": {"H161–H159": 0.78, "P160–Si12": 3.94, "P160–H161": 2.36, "Si12–H159": 2.41}, "angles_deg": {"P160–H161–H159": 137, "Si12–H159–H161": 125, "H161–P160–Si12": 48, "H159–Si12–P160": 49}, "imaginary_wavenumber_per_cm": 345, "stiff_vibrations_per_cm": [2345, 3594], "bonded_neighbours_Å": {"Si12": "Si24 2.35, Si28 2.35, Si11 2.44", "H159": "H161 0.78", "P160": "H162 1.43, Si11 2.23", "H161": "H159 0.78"}, "loewdin_charges_e": {"Si12": 0.08, "H159": 0.01, "P160": -0.08, "H161": 0.03, "mean of all atoms": 0.04}, "moments_muB": {"cell": 0.0, "P160": 0.59, "Si12": -0.4}, "gap_eV": {"r²SCAN+rVV10": 0.98, "HSE06-D3(BJ)": 1.34}, "dipole_e_Å": 0.1}, {"state": "intermediate 1", "is": "a minimum", "energy_eV": 2.33, "lengths_Å": {"H161–H159": 0.74, "P160–Si12": 3.93, "P160–H161": 3.46, "Si12–H159": 3.55}}, {"state": "the path's end", "is": "a minimum", "energy_eV": 1.08, "lengths_Å": {"H161–H159": 0.74, "P160–Si12": 2.29, "P160–H161": 3.65, "Si12–H159": 3.81}, "stiff_vibrations_per_cm": [2336, 4386], "bonded_neighbours_Å": {"Si12": "P160 2.29, Si24 2.33, Si28 2.34, Si11 2.36", "H159": "H161 0.74", "P160": "H162 1.43, Si12 2.29, Si11 2.29", "H161": "H159 0.74"}, "loewdin_charges_e": {"Si12": 0.1, "H159": 0.02, "P160": -0.05, "H161": 0.04, "mean of all atoms": 0.04}, "gap_eV": {"r²SCAN+rVV10": 1.74, "HSE06-D3(BJ)": 2.15}, "dipole_e_Å": 0.18}, {"state": "the surface after the step", "is": "a minimum", "lengths_Å": {"P160–Si12": 2.29}, "stiff_vibrations_per_cm": [2341], "bonded_neighbours_Å": {"Si12": "P160 2.29, Si24 2.33, Si28 2.33, Si11 2.36", "P160": "H162 1.43, Si12 2.29, Si11 2.29"}, "loewdin_charges_e": {"Si12": 0.1, "P160": -0.05, "mean of all atoms": 0.04}, "gap_eV": {"r²SCAN+rVV10": 1.74, "HSE06-D3(BJ)": 2.15}, "band_edges_from_the_vacuum_eV": {"r²SCAN+rVV10": {"highest_filled": -5.16, "lowest_empty": -3.43}, "HSE06-D3(BJ)": {"highest_filled": -5.38, "lowest_empty": -3.22}}, "dipole_e_Å": 0.18}, {"state": "the leaving gas", "is": "a molecule of H₂", "lengths_Å": {"H161–H159": 0.74}, "stiff_vibrations_per_cm": [4431], "bonded_neighbours_Å": {"H159": "H161 0.74", "H161": "H159 0.74"}, "loewdin_charges_e": {"H159": 0.04, "H161": 0.04, "mean of all atoms": 0.04}, "homo_lumo_gap_eV": {"r²SCAN+rVV10": 10.91, "HSE06-D3(BJ)": 11.49}}]}, "structures": {"about": "Positions in Å of the reacting groups and the atoms that hold them, with the vacuum along +z. The slab is periodic in its plane, so two bonded atoms may be printed a cell apart. The minima and saddles are r²SCAN+rVV10's.", "the path's start": "Si11 8.40 7.69 14.99; Si12 10.81 7.69 14.98; Si24 11.42 5.77 13.77; Si28 11.42 9.61 13.77; H159 11.32 7.70 16.39; P160 7.40 7.76 17.02; H161 8.23 6.75 17.60; H162 8.22 8.82 17.50", "the saddle": "Si11 8.32 7.68 15.01; Si12 10.75 7.69 14.93; Si24 11.43 5.77 13.77; Si28 11.44 9.61 13.77; H159 10.40 7.44 17.30; P160 7.44 7.58 17.06; H161 9.71 7.35 17.65; H162 7.73 8.95 17.32", "the path's end": "Si11 8.43 7.69 14.85; Si12 10.78 7.69 14.84; Si24 11.42 5.72 13.77; Si28 11.43 9.66 13.77; H159 13.62 6.04 16.79; P160 9.61 7.57 16.80; H161 12.91 6.03 17.02; H162 9.61 8.98 17.01"}, "notes_on_the_results": {"doubts": ["The total spin changes between the saddle and intermediate 1. The crossing between the spin states wasn't calculated, and may lie higher or slow the step.", "The total spin changes between intermediate 1 and the path's end. The crossing between the spin states wasn't calculated, and may lie higher or slow the step.", "The program warned of the electronic state or energy of intermediate 1 (misaligned moment)."]}, "run_times": ["relaxations with the learned potential PET-MAD and D3(BJ) (162 atoms): 62 s on 8 vCPUs (AMD EPYC).", "search for the step's paths with the learned potential PET-MAD and D3(BJ) (162 atoms): 2,183 s on 16 vCPUs (AMD EPYC).", "r²SCAN+rVV10 relaxation in our DFT code, with the learned potential PET-MAD choosing the steps, 2 runs (160 to 162 atoms): 69 to 120 s each on 16 vCPUs (AMD EPYC, Intel Xeon).", "r²SCAN+rVV10 single point in our DFT code, with a search for lower electronic states, 7 runs (160 to 162 atoms): 127 to 505 s each on 16 vCPUs (AMD EPYC, Intel Xeon).", "r²SCAN+rVV10 search for saddles and their ends in our DFT code, with the learned potential PET-MAD choosing the steps (162 atoms): 3,398 s on 16 vCPUs (AMD EPYC).", "r²SCAN+rVV10 relaxation of a molecule in our DFT code, with the learned potential PET-MAD choosing the steps (2 atoms): 16 s on 8 vCPUs (AMD EPYC).", "r²SCAN+rVV10 single point of a molecule in our DFT code, with a search for lower electronic states (2 atoms): 20 s on 8 vCPUs (AMD EPYC).", "rev-vdW-DF2 single point of a molecule in our DFT code, with a search for lower electronic states (2 atoms): 12 s on 8 vCPUs (AMD EPYC).", "RPBE single point of a molecule in our DFT code, with a search for lower electronic states (2 atoms): 9 s on 8 vCPUs (AMD EPYC).", "HSE06-D3(BJ) single point of a molecule in our DFT code, with a search for lower electronic states (2 atoms): 12 s on 8 vCPUs (AMD EPYC).", "rev-vdW-DF2 single point in our DFT code, with a search for lower electronic states (162 atoms): 104 s on 16 vCPUs (AMD EPYC).", "RPBE single point in our DFT code, with a search for lower electronic states (162 atoms): 79 s on 16 vCPUs (AMD EPYC).", "HSE06-D3(BJ) single point in our DFT code, with a search for lower electronic states (162 atoms): 20 s on one H200.", "rev-vdW-DF2 single points on 3 structures in our DFT code, with a search for lower electronic states (162 atoms): 452 s on 16 vCPUs (AMD EPYC).", "RPBE single points on 3 structures in our DFT code, with a search for lower electronic states (162 atoms): 303 s on 16 vCPUs (AMD EPYC).", "HSE06-D3(BJ) single points on 3 structures in our DFT code, with a search for lower electronic states (162 atoms): 61 s on one H100.", "r²SCAN+rVV10 force constants by finite differences in our DFT code, 4 runs (160 to 162 atoms): 527 to 2,172 s each on 16 vCPUs (AMD EPYC, Intel Xeon).", "r²SCAN+rVV10 force constants by finite differences in our DFT code (2 atoms): 26 s on 8 vCPUs (AMD EPYC).", "single points of a molecule or a capped cluster in HSE06-D3(BJ), ωB97M-V, r²SCAN+rVV10, in a triple-zeta basis, in our DFT code, 4 runs (2 to 16 atoms): 3 to 11 s each on 8 vCPUs (AMD EPYC).", "CCSD(T) of a molecule or a capped cluster in a triple-zeta basis, with MP2 in a quadruple-zeta one, in our DFT code, 4 runs (2 to 16 atoms): 4 to 83 s each on 8 vCPUs (AMD EPYC)."]}